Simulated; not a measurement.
{"formula": "K3Tl3SnO8", "space_group": "R-3m", "property": "effective masses", "method": {"name": "r²SCAN without spin–orbit coupling or phonons, as the bare bands' conductivity masses, averaged over each edge's carriers at 300 K", "program": "The DFT code and BoltzTraP2 26.3.1", "known_error": "In our tests against HSE06 with spin–orbit coupling, r²SCAN's mean masses were 8% off for the electrons of 12 semiconductors and 13% off for the holes of nine, which were mostly too light."}, "notes": ["A carrier's mass is the harmonic mean over directions.", "The distance to the next band is the least at one k-point, among the states within 0.1 eV of the edge.", "Coordinates of k are in the reciprocal axes of the conventional cell.", "The remaining notes are on the crystal's structure and ground state.", "The gap of an oxide of Zn, Cd, In or tetravalent Sn in r²SCAN is often half the real one."], "structure": {"cell": {"a": 6.73, "c": 18.758}, "sites": [["K", "9d", 0.5, 0, 0.5], ["Tl", "9e", 0.5, 0, 0], ["Sn", "3a", 0, 0, 0], ["O", "6c", 0, 0, 0.2702], ["O", "18h", 0.1523, 0.8477, 0.0604]], "relaxed_in": "r²SCAN", "starting_structure": "a calculated one from the Alexandria database"}, "values": {"electron_mass_mₑ": 0.36, "electron_masses_by_direction_mₑ": {"in the ab plane": 0.31, "along c": 0.51}, "electron_density_of_states_mass_mₑ": 0.36, "effective_density_of_conduction_states_at_300_K_per_cm3": 5.4e+18, "conduction_bottom_at": "Γ", "distance_to_the_next_conduction_band_eV": 2.33, "hole_mass_mₑ": 2.2, "hole_masses_by_direction_mₑ": {"in the ab plane": 1.7, "along c": 6.1}, "hole_density_of_states_mass_mₑ": 2.5, "effective_density_of_valence_states_at_300_K_per_cm3": 9.8e+19, "valence_top_at": "zone-boundary point k = (0, 0, 1.5)", "distance_to_the_next_valence_band_eV": 0.03}, "ground_state": {"method": "r²SCAN", "program": "dft", "energy_above_hull_meV_per_atom": 1, "magnetic_order": "none"}, "run_times": {"this_property": ["r²SCAN single point with band energies, 2 runs (15 atoms, 50 k-points): 12 s (bands at 32 k-points) and 18 s (bands at 29 k-points) on 4 vCPUs (Intel Xeon).", "r²SCAN single point with band energies, 4 runs (15 atoms, 50 k-points): from 8 s (bands at 94 k-points) to 13 s (bands at 320 k-points) on 16 vCPUs (AMD EPYC), summing to 45 s.", "BoltzTraP2, band interpolation and Boltzmann transport (15 atoms, 6 bands, 275 irreducible k-points): 11 s on 4 vCPUs (AMD EPYC).", "Together these used 15 vCPU-minutes."]}}